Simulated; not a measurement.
{"formula": "Rh3Zn2Si", "space_group": "Cmmm", "property": "orbital make-up of the electronic states", "method": {"name": "r²SCAN, with Löwdin's projections of the states", "program": "our DFT code", "known_error": "In our tests on 61 crystals, our DFT code and VASP agreed within 0.05 eV on a centre and 1 point on a share nine times in ten, but another choice of orbitals often changes a share by 10 to 60% of itself, and typically moves a centre by 0.1 eV, or by 0.3 for an early metal's d and 0.7 for a metal's p."}, "notes": ["Our DFT code projects the states on free atoms' orbitals, made orthogonal by Löwdin's method, and our own script averages over energy, so counts and shares are approximate.", "A shell's centre is the mean energy of the middle 80% of its filled states, over all its element's atoms, and its marks are the means around their 10% and 90% points. Its count includes its share of the bonds, so a formally empty shell has one too.", "In our tests against measurement (in arXiv:1505.05245 and arXiv:2007.11150), r²SCAN put the d states of Zn and Cd 1.6 to 3.2 eV too high.", "Energies are from the Fermi level, and states are counted down to −12 eV, or −17 for Zn 3d and Si 3p. A shell may have gaps between its marks, so its centre is a mean and needn't be a level. Weight in a distant band can pull a mark far out, and the centre too.", "Densities of states are of both spins, and are converged to about 5%, except beside narrow peaks and in dips. Those at the Fermi level are averaged over about 0.1 eV, so beside a steep edge they take in its tail.", "The rest of the states lies in shells that aren't named, such as most elements' outer s, or in no orbital, as between the atoms. Most metals' empty p shells aren't projected on, so their neighbours' counts and shares take in part of that weight."], "values": {"filled_shells": {"Rh 4d": {"electrons_per_atom": 8.6, "centre_eV": -2.84, "lower_mark_eV": -5.9, "upper_mark_eV": -1.1}, "Zn 3d": {"electrons_per_atom": 10.0, "centre_eV": -7.29, "lower_mark_eV": -7.7, "upper_mark_eV": -6.2}, "Si 3p": {"electrons_per_atom": 2.8, "centre_eV": -4.99, "lower_mark_eV": -7.8, "upper_mark_eV": -1.7}}, "states_at_the_fermi_level_per_eV_per_atom": 0.22, "mean_states_per_eV_per_atom_in_ranges_from_the_fermi_level": {"−1.5 to 0 eV": 0.69, "−0.3 to 0 eV": 0.25, "0 to 0.3 eV": 0.18, "0 to 1.5 eV": 0.33}, "shares_at_the_fermi_level_percent": {"Rh 4d": 73, "Si 3p": 8, "Zn 3d": 1, "the rest": 18}, "states_at_the_fermi_level_per_eV_per_atom_of_its_element": {"Rh 4d": 0.33, "Zn 3d": 0.009, "Si 3p": 0.11}}, "structure": {"cell": {"a": 4.163, "b": 12.488, "c": 5.984}, "sites": [["Rh", "4k", 0, 0, 0.259], ["Rh", "8n", 0, 0.3284, 0.2668], ["Zn", "2b", 0.5, 0, 0], ["Zn", "2c", 0.5, 0, 0.5], ["Zn", "4i", 0, 0.1662, 0], ["Si", "4j", 0, 0.1614, 0.5]], "relaxed_in": "r²SCAN", "starting_structure": "a calculated one from the Alexandria database"}, "ground_state": {"method": "r²SCAN", "program": "our DFT code", "energy_above_hull_meV_per_atom": 0, "magnetic_order": "none"}, "notes_on_the_results": {"notes": ["Within 1.5 eV of the Fermi level the density of states, per eV and atom and averaged over about 0.1 eV, is highest (1.35) at −1.20 eV. Within 1.5 eV of the Fermi level it is lowest (0.15) at +0.25 eV."]}, "run_times": {"this_property": ["Our DFT code, r²SCAN single point with density of states (12 atoms, 486 k-points, 3,179-point k-mesh for the density of states): 38 s on 16 vCPUs (AMD EPYC)."]}}